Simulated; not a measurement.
{"reaction": "[MoO₂(C₂HO₄)₂(H₂O)] + C₂H₂O₄ ⇌ [MoO₂(C₂HO₄)₂(C₂H₂O₄)] + H₂O", "what": "Exchange of hydroxide, oxide or water for C₂H₂O₄, to give Mo(VI) with 3 × oxalate, at a net charge of 0", "ligand": {"name": "oxalate", "as_a_neutral_molecule": "C₂H₂O₄", "SMILES_without_its_movable_protons,_and_with_its_donors_numbered": "[O-:1]C(=[O:2])C([O-:3])=[O:4]"}, "about": "An equilibrium in water at 25 °C and infinite dilution, of the sort that decides what wet etches, cleans and polishes dissolve and keep in solution. A complex here has one central atom, and is given in its lowest form found, with whatever number of bound waters that has. Ions and ligands are crossed to fill series, so many of these species would really precipitate, polymerise or react further, or form too slowly to be seen, and none of that is considered.", "series": ["Exchange of hydroxide, oxide or water for C₂H₂O₄, to give M(VI) with 3 × oxalate, at a net charge of 0", "Exchange of hydroxide, oxide or water for L, with a charge of 0, to give Mo(VI) with 3 × L, at a net charge of 0", "Exchange of hydroxide, oxide or water for C₂H₂O₄, to give Mo(VI) with n × oxalate, at a net charge of 0", "Exchange of hydroxide, oxide or water for C₂H₂O₄, to give Mo(VI) with 3 × oxalate, at a net charge of q"], "method": {"solvent": "There are two models of the water, both inside a continuum. The fuller one gives each solute 12 explicit outer waters, beyond any that are bound to its centre. The other has no outer waters. The continuum has no hydrogen bonds, and hydrates small or highly charged ions too weakly, so without outer waters a reaction that neutralises charge is often too favourable by many powers of ten.", "structures": "The learned potential OrbMol-v2, with a cheap continuum and corrections from DFT, searched the number of bound waters, the donors, the protons' places, the shape and the conformation. The lowest forms were then relaxed in B3LYP-D4 by PySCF, in C-PCM water with SMD's radii, with def2-SVP on H to F, def2-TZVP on heavier atoms (less the main groups' f functions), and diffuse functions on N, chalcogens and halogens. They were ranked by their free energy in ωB97M-V, the main method, less 8 kJ/mol for each bound water, which is our estimate of its gain from outer waters. The lowest was given outer waters, as were any close second and any likely form with one or two more bound waters, which may last only among outer ones. The lowest of those was then taken, by that method and the potential's vibrations, or by DFT's own where those were in doubt. It's used in every method. The model with no outer waters uses the form from which that cluster was begun, which needn't be its own lowest. Except under its clusters, a species is described below as it is with no outer waters.", "outer_waters": "The learned potential searched about 250 arrangements of the outer waters on that form, and B3LYP-D4 relaxed the whole of the likeliest cluster in which the solute keeps its protons and ligands. Its vibrations are from one-sided differences of DFT's forces, less the potential's estimate of their anharmonic error. A solute X has the chemical potential of X(H₂O)₁₂, less that of (H₂O)₁₂ at a twelfth of the liquid's concentration. One minimum so stands for the liquid's many arrangements. Bound waters may come off as it relaxes, which leaves more than 12 outer ones, and those further ones are subtracted at water's own chemical potential. The solute's conformation isn't searched again among the waters, so it may keep an inner hydrogen bond that they would really open. A free ligand, or an ion with only water's ligands, usually has the mean of two or three independent searches. Any CCSD(T) value with outer waters is ωB97M-V's, plus what CCSD(T) changes in the reaction without them, in which each proton is for this counted as H₃O⁺ less H₂O. There is none if a species has another form among the waters.", "free_energies": "All methods share the terms for nuclear motion: a rigid rotor with B3LYP-D4's unscaled harmonic vibrations, from differences of its forces, with Grimme's free-rotor entropy for modes under about 100 cm⁻¹. Small imaginary wavenumbers, which waters' nearly free turns often give, count as real. The terms include the spin's multiplicity and the symmetry number, which for a complex and its clusters is that of its donors on the nearest ideal polyhedron, halved if it's chiral and its ligand isn't. A linear complex has the whole molecule's, if that is larger. Other forms, conformers and orbital degeneracy aren't counted. Solutes are at 1 mol/L, and water is the pure liquid.", "stand_ins": "So it searched again, with a closed-shell element standing in for the centre, for the outer waters of [MoO₂(C₂HO₄)₂(H₂O)], and for the outer waters of [MoO₂(C₂HO₄)₂(C₂H₂O₄)]. DFT relaxed both results with the real element, and the second was taken if it was clearly lower or a new form.", "energies": "Final energies are single points by PySCF, in the def2-TZVPD basis with density fitting, in SMD's continuum of water at 25 °C, with SMD18's radii for Br and I and at least 2 Å for each metal. Elements past Kr have def2's scalar-relativistic core potentials, and there is no other relativity, no spin–orbit coupling and no counterpoise correction. The second continuum is C-PCM, with 1.2 times the van der Waals radii (1.32 Å for H, and at least 2.4 Å for metals) and no surface tensions. The values in a vacuum are on the same structures. There most ions with two or more negative charges don't bind their last electrons, which only the basis holds in.", "water": "With outer waters, a water molecule's chemical potential is the step from (H₂O)₁₂ to (H₂O)₁₃, by the means of about 16 searches of each. Without them, it's that of one molecule in the continuum, at 55.34 mol/L.", "properties": "Charges, spins and Wiberg's bond orders are of ωB97M-V's orbitals in SMD, in intrinsic atomic orbitals that are built on the free atoms' Hartree–Fock orbitals. The frontier levels are that calculation's too, where the lowest empty one is often a diffuse state, and the dipole is about the centre of mass.", "tests": "Of 464 species that were searched again with twice the starts, 13 came out over 14 kJ/mol lower with outer waters, which is 2.5 powers of ten in a constant, and 13 as much higher. The largest fall was 25 kJ/mol. Of 925 searches of outer waters on ions that had several, 1 ended over 25 kJ/mol above their middle one, or the lower of two. Such a stray is left out, but wouldn't be noticed in a complex with a ligand, which nearly always has only one. In 189 reactions with no outer waters, ωB97M-V/def2-QZVPPD was 2.9 kJ/mol from the main method on average (4.2% of their free energies' mean size). In 189 reactions with no outer waters, ωB97M-V by Psi4 was 0.9 kJ/mol from the main method on average (1.3% of their free energies' mean size).", "runs": "The runs below include those on rival forms, whose warnings needn't apply to the forms that are used."}, "results": [{"model": "with 12 outer waters", "equation": "[MoO₂(C₂HO₄)₂(H₂O)] + C₂H₂O₄ ⇌ [MoO₂(C₂HO₄)₂(C₂H₂O₄)] + H₂O", "known_error": "We found too few measured constants of this sort to check it. As a rough guide, this is the check of our binding constants. Against 553 binding constants that were measured, or follow from measured constants, ωB97M-V's values with 12 outer waters were 2.5 powers of ten off on average (50% of their mean size), with a mean error of +1.8.", "scatter": "Independent searches of one solute's outer waters scatter by about 6 kJ/mol, which here is a standard deviation of about 1.5 in the value.", "log₁₀ K of exchange": {"ωB97M-V": -6.5, "PBE0-D3(BJ)": -6.7, "r²SCAN-D4": -7.2}, "agreement": "The 3 methods agree in sign, and span 0.7, or 11% of ωB97M-V's value. They share the structures and the model of the water, whose errors aren't in that spread."}, {"model": "with no outer waters", "equation": "[MoO₂(C₂HO₄)₂(H₂O)] + C₂H₂O₄ ⇌ [MoO₂(C₂HO₄)₂(C₂H₂O₄)] + H₂O", "known_error": "We found too few measured constants of this sort to check it. As a rough guide, this is the check of our binding constants. Against 553 binding constants that were measured, or follow from measured constants, ωB97M-V's values with no outer waters were 9.3 powers of ten off on average (185% of their mean size), with a mean error of +9.3.", "log₁₀ K of exchange": {"ωB97M-V": -3.6, "PBE0-D3(BJ)": -3.9, "r²SCAN-D4": -4.0, "LC-ωPBE-D3(BJ)": -3.8}, "agreement": "The 4 methods agree in sign, and span 0.4, or 11% of ωB97M-V's value. They share the structures and the model of the water, whose errors aren't in that spread.", "in_another_continuum": {"ωB97M-V in C-PCM": -4.4}}], "free_energy's_parts_kJ_per_mol": {"ωB97M-V energy in a vacuum": 15.1, "ωB97M-V SMD solvation": -10.0, "B3LYP-D4 nuclear motion, with spin and symmetry": 15.1, "total with no outer waters": 20.3, "ωB97M-V change to the model with outer waters": 17.0, "total with 12 outer waters": 37.3}, "species": [{"species": "[MoO₂(C₂HO₄)₂(H₂O)]", "spin": "singlet", "coordination_number": 6, "shape": "distorted octahedral", "opposite_each_other": ["H₂O and O", "O and carboxyl O of C₂HO₄", "carboxyl O of C₂HO₄ and carboxyl O of C₂HO₄"], "bonds_to_the_centre": [{"donor": "carboxyl O of C₂HO₄", "B3LYP-D4_lengths_Å": [1.994, 2.028, 2.33], "ωB97M-V_bond_orders": [0.53, 0.51, 0.2]}, {"donor": "O", "B3LYP-D4_lengths_Å": [1.686, 1.688], "ωB97M-V_bond_orders": [1.85, 1.85]}, {"donor": "H₂O", "B3LYP-D4_lengths_Å": [2.299], "ωB97M-V_bond_orders": [0.21]}], "ωB97M-V_charges_e": {"Mo": 1.88, "C₂HO₄, on average": -0.48, "O, on average": -0.51, "H₂O": 0.1}, "the_ligands'_movable_protons_are_on": {"carboxyl O": 2}, "most_positive_proton": {"on": "O", "ωB97M-V_charge_e": 0.458, "B3LYP-D4_bond_length_Å": 0.981}, "ωB97M-V_levels_eV": {"highest filled": -10.839, "lowest empty": -0.86}, "ωB97M-V_dipole_D": 9.52, "ωB97M-V_SMD_solvation_energy_kJ_per_mol": -104.8, "B3LYP-D4_zero_point_energy_kJ_per_mol": 284.4, "symmetry_number": 0.5, "searched": {"relaxations by the learned potential": 924, "constitutions ranked by DFT": 91, "forms that DFT began to relax": 17}, "other_forms": [{"form": "[MoO₂(C₂HO₄)₂]", "spin": "singlet", "shape": "octahedral", "donors": {"carboxyl O of C₂HO₄": 4, "O": 2}, "the_ligands'_movable_protons_are_on": {"carboxyl O": 2}, "free_energy_above_it_with_no_outer_waters_kJ_per_mol": {"ωB97M-V": -11.4, "PBE0-D3(BJ)": -11.2, "r²SCAN-D4": -9.8, "LC-ωPBE-D3(BJ)": -12.8}}, {"form": "[MoO₂(C₂HO₄)₂(H₂O)₂]", "spin": "singlet", "shape": "octahedral", "donors": {"carboxyl O of C₂HO₄": 2, "H₂O": 2, "O": 2}, "the_ligands'_movable_protons_are_on": {"carboxyl O": 2}, "free_energy_above_it_with_no_outer_waters_kJ_per_mol": {"ωB97M-V": 15.0, "PBE0-D3(BJ)": 17.7, "r²SCAN-D4": 16.9, "LC-ωPBE-D3(BJ)": 17.1}}], "forms_compared_with_outer_waters": {"about": "Each is from its own search, and as DFT left it. Their free energies are by ωB97M-V and B3LYP-D4's vibrations, since the learned potential's were in doubt here.", "forms": [{"form": "[MoO₂(C₂HO₄)₂(H₂O)]", "spin": "singlet", "shape": "octahedral", "donors": {"carboxyl O of C₂HO₄": 3, "O": 2, "H₂O": 1}, "the_ligands'_movable_protons_are_on": {"carboxyl O": 2}, "free_energy_kJ_per_mol": 0}, {"form": "[MoO₂(C₂HO₄)₂]", "spin": "singlet", "shape": "octahedral", "donors": {"carboxyl O of C₂HO₄": 4, "O": 2}, "the_ligands'_movable_protons_are_on": {"carboxyl O": 2}, "free_energy_kJ_per_mol": 2}, {"form": "[MoO₂(C₂HO₄)₂(H₂O)₂]", "spin": "singlet", "shape": "octahedral", "donors": {"carboxyl O of C₂HO₄": 2, "H₂O": 2, "O": 2}, "the_ligands'_movable_protons_are_on": {"carboxyl O": 2}, "free_energy_kJ_per_mol": 14}]}, "its_clusters_with_outer_waters": [{"hydrogen_bonds_given_to_the_outer_waters": 4, "hydrogen_bonds_taken_from_them": 7, "ωB97M-V_charge_on_them_e": 0.34, "B3LYP-D4_bonds_to_the_centre_Å": {"carboxyl O of C₂HO₄": [1.996, 2.043, 2.258], "O": [1.696, 1.701], "H₂O": [2.175]}, "ωB97M-V_chemical_potential_less_that_with_no_outer_waters_kJ_per_mol": -27.7}]}, {"species": "C₂H₂O₄", "spin": "singlet", "the_ligands'_movable_protons_are_on": {"carboxyl O": 2}, "most_positive_proton": {"on": "O", "ωB97M-V_charge_e": 0.444, "B3LYP-D4_bond_length_Å": 0.978}, "ωB97M-V_most_negative_donor's_charge_e": -0.55, "ωB97M-V_levels_eV": {"highest filled": -10.83, "lowest empty": 0.26}, "ωB97M-V_dipole_D": 4.28, "ωB97M-V_SMD_solvation_energy_kJ_per_mol": -45.9, "B3LYP-D4_zero_point_energy_kJ_per_mol": 126.8, "symmetry_number": 1, "searched": {"relaxations by the learned potential": 176, "constitutions ranked by DFT": 1, "forms that DFT began to relax": 4}, "its_clusters_with_outer_waters": [{"hydrogen_bonds_given_to_the_outer_waters": 2, "hydrogen_bonds_taken_from_them": 3, "ωB97M-V_charge_on_them_e": 0.19, "ωB97M-V_chemical_potential_less_that_with_no_outer_waters_kJ_per_mol": -1.9}, {"hydrogen_bonds_given_to_the_outer_waters": 2, "hydrogen_bonds_taken_from_them": 2, "ωB97M-V_charge_on_them_e": 0.16, "ωB97M-V_chemical_potential_less_that_with_no_outer_waters_kJ_per_mol": -6.9}, {"hydrogen_bonds_given_to_the_outer_waters": 2, "hydrogen_bonds_taken_from_them": 4, "ωB97M-V_charge_on_them_e": 0.23, "ωB97M-V_chemical_potential_less_that_with_no_outer_waters_kJ_per_mol": -8.8}]}, {"species": "[MoO₂(C₂HO₄)₂(C₂H₂O₄)]", "spin": "singlet", "coordination_number": 6, "shape": "distorted octahedral", "opposite_each_other": ["O and carboxyl O of C₂HO₄", "O and carboxyl O of C₂H₂O₄"], "bonds_to_the_centre": [{"donor": "carboxyl O of C₂HO₄", "B3LYP-D4_lengths_Å": [1.962, 2.036, 2.349], "ωB97M-V_bond_orders": [0.55, 0.49, 0.19]}, {"donor": "carboxyl O of C₂H₂O₄", "B3LYP-D4_lengths_Å": [2.308], "ωB97M-V_bond_orders": [0.19]}, {"donor": "O", "B3LYP-D4_lengths_Å": [1.683, 1.686], "ωB97M-V_bond_orders": [1.87, 1.84]}], "ωB97M-V_charges_e": {"Mo": 1.87, "C₂H₂O₄": 0.07, "C₂HO₄, on average": -0.47, "O, on average": -0.5}, "the_ligands'_movable_protons_are_on": {"carboxyl O": 4}, "most_positive_proton": {"on": "O", "ωB97M-V_charge_e": 0.458, "B3LYP-D4_bond_length_Å": 0.981}, "ωB97M-V_levels_eV": {"highest filled": -10.896, "lowest empty": -0.942}, "ωB97M-V_dipole_D": 12.54, "ωB97M-V_SMD_solvation_energy_kJ_per_mol": -129.9, "B3LYP-D4_zero_point_energy_kJ_per_mol": 348.3, "symmetry_number": 0.5, "searched": {"relaxations by the learned potential": 396, "constitutions ranked by DFT": 32, "forms that DFT began to relax": 9}, "B3LYP-D4_harmonic_wavenumbers_cm⁻¹": "3i 17 23 34 46 60 73 89 92 100 112 129 150 156 170 179 202 220 248 266 285 314 322 351 386 437 451 465 466 504 517 567 585 589 596 610 625 663 692 746 828 840 850 852 872 885 895 952 1011 1165 1178 1185 1204 1267 1291 1333 1432 1462 1471 1727 1748 1753 1769 1781 1800 3162 3632 3670 3676", "B3LYP-D4_atoms_Å": "Mo 0.000 0.000 0.000; O -2.275 0.186 -0.342; C -3.261 -0.442 -0.708; O -3.303 -1.481 -1.470; C -4.643 0.041 -0.205; O -4.730 0.978 0.551; O -5.639 -0.675 -0.687; O -0.189 -0.940 -1.712; C 0.528 -1.766 -2.426; O 1.733 -1.800 -2.518; C -0.388 -2.762 -3.176; O -1.580 -2.832 -2.945; O 0.266 -3.500 -4.039; O -0.824 -2.058 0.777; C -1.221 -2.014 1.937; O -1.679 -3.050 2.563; C -1.165 -0.652 2.665; O -0.679 0.276 1.899; O -1.545 -0.533 3.810; O 1.575 -0.474 0.358; O 0.133 1.621 -0.444; H -2.434 -1.805 -1.855; H -6.493 -0.345 -0.344; H -0.337 -4.126 -4.489; H -1.946 -2.824 3.480", "its_clusters_with_outer_waters": [{"hydrogen_bonds_given_to_the_outer_waters": 3, "hydrogen_bonds_taken_from_them": 5, "ωB97M-V_charge_on_them_e": 0.42, "B3LYP-D4_bonds_to_the_centre_Å": {"carboxyl O of C₂HO₄": [1.962, 2.031, 2.269], "carboxyl O of C₂H₂O₄": [2.274], "O": [1.691, 1.692]}, "ωB97M-V_chemical_potential_less_that_with_no_outer_waters_kJ_per_mol": -25.5}], "the_first_cluster's_B3LYP-D4_atoms_Å": "Mo 0.000 0.000 0.000; O -2.217 -0.035 -0.506; C -3.165 -0.571 -1.070; O -3.133 -1.597 -1.847; C -4.570 0.041 -0.862; O -4.706 1.024 -0.162; O -5.511 -0.598 -1.495; O 0.166 -0.764 -1.799; C 0.679 -1.796 -2.422; O 1.544 -1.721 -3.268; C 0.040 -3.152 -2.061; O -1.186 -3.259 -2.007; O 0.894 -4.093 -1.875; O -0.520 -2.111 0.650; C -0.939 -2.230 1.812; O -1.114 -3.363 2.364; C -1.204 -0.901 2.559; O -0.851 0.124 1.839; O -1.685 -0.847 3.672; O 1.593 -0.254 0.512; O -0.080 1.658 -0.325; H -2.241 -2.076 -1.915; H -6.476 -0.217 -1.333; H 0.469 -5.038 -1.604; H -1.482 -3.414 3.359; O -7.903 0.137 -1.245; H -8.351 -0.673 -1.616; H -8.192 0.201 -0.321; O -6.201 -2.996 -2.841; H -5.758 -2.221 -2.438; H -5.950 -2.972 -3.778; O -5.244 -5.304 -1.667; H -5.627 -4.493 -2.081; H -5.959 -5.674 -1.127; O -3.126 -4.427 -0.194; H -2.472 -4.123 -0.850; H -3.892 -4.767 -0.723; O -1.375 -6.067 1.053; H -0.935 -5.418 1.627; H -2.115 -5.542 0.653; O -0.796 -1.884 6.207; H 0.157 -2.013 6.335; H -0.868 -1.245 5.474; O -8.815 -2.161 -2.330; H -7.937 -2.524 -2.595; H -9.301 -2.040 -3.161; O -4.527 -2.797 3.846; H -5.182 -3.507 3.925; H -3.701 -3.173 4.218; O 0.050 -6.330 -1.196; H -0.465 -6.264 -0.339; H -0.567 -6.707 -1.844; O -1.990 -3.708 4.664; H -1.837 -4.630 4.924; H -1.524 -3.132 5.333; O 1.613 -1.649 3.141; H 1.842 -2.582 3.022; H 1.804 -1.244 2.278; O -3.873 -2.102 1.201; H -3.632 -2.932 0.736; H -4.116 -2.377 2.111"}], "run_times": ["a search by a learned potential (OrbMol-v2, with a cheap continuum), with single points by B3LYP-D4 in C-PCM water in PySCF (26 atoms): 813 s on 16 vCPUs (Intel Xeon).", "relaxation of the likeliest forms by B3LYP-D4 in C-PCM water, in PySCF, 3 runs (23 to 31 atoms): 331 to 1,953 s each on 16 vCPUs (AMD EPYC).", "a search by a learned potential (OrbMol-v2, with a cheap continuum), with single points and forces by B3LYP-D4 in C-PCM water in PySCF, 3 runs (26 to 31 atoms): 999 to 2,032 s each on 16 vCPUs (AMD EPYC, Intel Xeon).", "relaxation of the likeliest forms by B3LYP-D4 in C-PCM water, in PySCF (20 atoms): 693 s on 8 vCPUs (Intel Xeon).", "a search by a learned potential (OrbMol-v2, with a cheap continuum), with single points by B3LYP-D4 in C-PCM water in PySCF, 2 runs (3 to 8 atoms): 18 to 63 s each on 8 vCPUs (AMD EPYC).", "relaxation of the likeliest forms by B3LYP-D4 in C-PCM water, in PySCF, 2 runs (3 to 8 atoms): 17 to 76 s each on 4 vCPUs (AMD EPYC).", "vibrations by B3LYP-D4 in C-PCM water, in PySCF, 2 runs (3 to 8 atoms): 5 to 92 s each on 4 vCPUs (AMD EPYC).", "def2-TZVPD single points in PySCF, in four functionals in SMD water, and in ωB97M-V also in C-PCM and a vacuum, 7 runs (3 to 17 atoms): 11 to 1,106 s each on 4 vCPUs (AMD EPYC).", "def2-TZVPD single points in PySCF, in four functionals in SMD water, and in ωB97M-V also in C-PCM and a vacuum, 10 runs (20 to 25 atoms): 798 to 2,023 s each on 8 vCPUs (AMD EPYC, Intel Xeon).", "vibrations by B3LYP-D4 in C-PCM water, in PySCF, 4 runs (17 to 25 atoms): 473 to 1,893 s each on 16 vCPUs (AMD EPYC, Intel Xeon).", "a search for forms with more bound waters by a learned potential (OrbMol-v2, with a cheap continuum), with single points by B3LYP-D4 in C-PCM water in PySCF, 2 runs (23 to 28 atoms): 107 to 173 s each on 8 vCPUs (AMD EPYC).", "a search of outer waters by a learned potential (OrbMol-v2, with a cheap continuum), 7 runs (44 to 61 atoms): 692 to 1,366 s each on 32 vCPUs (AMD EPYC, Intel Xeon).", "relaxation with outer waters by B3LYP-D4 in C-PCM water, in PySCF, 5 runs (44 to 53 atoms): 292 to 1,775 s each on 16 vCPUs (AMD EPYC, Intel Xeon).", "a search of outer waters by a learned potential (OrbMol-v2, with a cheap continuum), with a closed-shell stand-in for the centre, 4 runs (53 to 61 atoms): 969 to 1,554 s each on 32 vCPUs (AMD EPYC, Intel Xeon).", "def2-TZVPD single points in PySCF, in three functionals in SMD water, 3 runs (53 to 59 atoms): 1,428 to 1,639 s each on 32 vCPUs (AMD EPYC).", "relaxation with outer waters by B3LYP-D4 in C-PCM water, in PySCF, 6 runs (56 to 61 atoms): 1,333 to 5,918 s each on 32 vCPUs (AMD EPYC, Intel Xeon).", "vibrations with outer waters by B3LYP-D4 in C-PCM water, in PySCF, 17 runs (44 to 61 atoms): 1,257 to 9,538 s each on 32 vCPUs (AMD EPYC, Intel Xeon).", "def2-TZVPD single points in PySCF, in three functionals in SMD water, 3 runs (44 atoms): 649 to 722 s each on 16 vCPUs (AMD EPYC, Intel Xeon).", "def2-TZVPD single points in PySCF, in three functionals in SMD water (61 atoms): 1,871 s on 60 vCPUs (Intel Xeon)."]}